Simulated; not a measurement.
{"formula": "Ti3TaIr12", "space_group": "P4/mmm", "property": "electric field gradients and quadrupole couplings", "method": {"name": "r²SCAN", "program": "dft", "known_error": "These runs use's own PAW data, which differ from the ground state's."}, "notes": ["The gradients are for atoms at rest. Vzz is the tensor's principal value of largest size. A coupling is the size of eQVzz/h, for the isotope's tabulated quadrupole moment Q (Stone, IAEA, INDC(NDS)-0833, 2021). A site's number counts its element's sites in the structure's order.", "Spin–orbit coupling is left out, which can move the gradients at and beside Ta and Ir. In our tests it moved some heavy elements' by next to nothing, and Bi's in Bi₂Se₃ by over half."], "caution": "Some of these results are doubtful; see the notes after them.", "structure": {"cell": {"a": 3.865, "c": 15.442}, "sites": [["Ti", "1a", 0, 0, 0], ["Ti", "2g", 0, 0, 0.2472], ["Ta", "1b", 0, 0, 0.5], ["Ir", "1c", 0.5, 0.5, 0], ["Ir", "1d", 0.5, 0.5, 0.5], ["Ir", "2h", 0.5, 0.5, 0.2492], ["Ir", "4i", 0, 0.5, 0.1244], ["Ir", "4i", 0, 0.5, 0.3738]], "relaxed_in": "r²SCAN", "starting_structure": "a guess, made by putting other elements into another crystal's structure, and relaxing or resizing it with learned potentials"}, "values": {"sites": {"Ti1": {"Vzz_1e21_V_per_m2": 0.02}, "Ti2": {"Vzz_1e21_V_per_m2": 0.13, "asymmetry": 0.0, "isotope": "49Ti", "quadrupole_coupling_size_MHz": 0.759, "highest_NQR_line_MHz": 0.163}, "Ta": {"Vzz_1e21_V_per_m2": -1.61, "asymmetry": 0.0, "isotope": "181Ta", "quadrupole_coupling_size_MHz": 123, "highest_NQR_line_MHz": 26.4}, "Ir1": {"Vzz_1e21_V_per_m2": -3.12, "asymmetry": 0.0, "Vzz_axis": "along c", "isotope": "191Ir", "quadrupole_coupling_size_MHz": 61.6, "highest_NQR_line_MHz": 30.8}, "Ir2": {"Vzz_1e21_V_per_m2": -1.89, "asymmetry": 0.0, "Vzz_axis": "along c", "isotope": "191Ir", "quadrupole_coupling_size_MHz": 37.3, "highest_NQR_line_MHz": 18.6}, "Ir3": {"Vzz_1e21_V_per_m2": -3.51, "asymmetry": 0.0, "Vzz_axis": "along c", "isotope": "191Ir", "quadrupole_coupling_size_MHz": 69.3, "highest_NQR_line_MHz": 34.7}, "Ir4": {"Vzz_1e21_V_per_m2": -3.95, "asymmetry": 0.11, "Vzz_axis": "at right angles to c", "isotope": "191Ir", "quadrupole_coupling_size_MHz": 77.9, "highest_NQR_line_MHz": 39.1}, "Ir5": {"Vzz_1e21_V_per_m2": -2.69, "asymmetry": 0.1, "Vzz_axis": "at right angles to c", "isotope": "191Ir", "quadrupole_coupling_size_MHz": 53.2, "highest_NQR_line_MHz": 26.6}}}, "ground_state": {"method": "r²SCAN", "program": "dft", "energy_above_hull_meV_per_atom": 0, "magnetic_order": "none"}, "notes_on_the_results": {"notes": ["At Ir1, a coarser mesh of k-points changes the gradient by 15%.", "At Ir2, a coarser mesh of k-points changes the gradient by 20%.", "At Ir3, a coarser mesh of k-points changes the gradient by 12%.", "At Ir4, a coarser mesh of k-points changes the gradient by 14%.", "At Ir5, a coarser mesh of k-points changes the gradient by 22%.", "By Löwdin's projections in the DFT code, Ir1's d orbitals hold 7.91 electrons, and dxy + dx²−y² − (dxz + dyz)/2 − dz² is +0.09, with z along the axis of Vzz; Ir3's d orbitals hold 7.91 electrons, and dxy + dx²−y² − (dxz + dyz)/2 − dz² is +0.08, with z along the axis of Vzz; Ir4's d orbitals hold 7.91 electrons, and dxy + dx²−y² − (dxz + dyz)/2 − dz² is +0.08, with z along the axis of Vzz. These counts move charge from anions to cations, so they compare only between sites with like neighbours, and to about 0.03 electron. A positive imbalance makes Vzz more positive, but uneven p orbitals, which aren't counted, often outweigh it.", "The gradient at Ir1, Ir2, Ir3, Ir4 and Ir5 is less sure than the known error says.", "At Ti1, Ti2 and Ta, a coarser mesh of k-points may change the gradient by up to a quarter, or by 0.04 × 10²¹ V/m² where it is small.", "At Ti1 the asymmetry comes out as 0.00, and 49Ti's coupling and highest NQR line as 0.119 and 0.025 MHz. Only Vzz is given as a value, and it shows only that the gradient is near zero, since in a metal so small a one may be mostly the k-mesh's noise."]}, "run_times": {"this_property": ["r²SCAN single point with electric field gradients (16 atoms, 864 k-points): 2.1 min on 4 vCPUs (Intel Xeon).", "r²SCAN single point with electric field gradients on a coarser k-mesh as a check (16 atoms, 392 k-points): 2.1 min on 4 vCPUs (Intel Xeon).", "r²SCAN single point (16 atoms, 864 k-points): 26 s on 16 vCPUs (AMD EPYC).", "Together these used 24 vCPU-minutes."]}}